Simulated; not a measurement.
{"formula": "RhAl7", "space_group": "Fm-3m", "property": "optical response and colour of a metal", "method": {"name": "r²SCAN", "program": "dft", "known_error": "In our tests on 21 metals, its reflectance near 633 nm missed the measured one by 4 percentage points in the median, but by 19 to 28 in copper, TiN and AuAl₂, and in an earlier test by 38 in VN."}, "notes": ["The spectrum is that of independent particles, without local fields or spin–orbit coupling. The free electrons' damping isn't calculated, but taken as 0.1 eV. The transitions between bands are smeared by 0.1 eV, and their lifetimes, which would smooth peaks and dips, are left out.", "A reflectance is a flat surface's at normal incidence, and the colour is that of its mirror reflection in daylight. They and ε are means over polarisations. The film is free-standing and has that mean ε, and the sunlight is AM1.5G. The sphere is far smaller than the wavelength, and a value for a range is a mean over photon energy. The dip is the lowest clear local minimum from 390 to 750 nm, and its place is only rough.", "The lowest plasmon is taken as the first energy at which ε₁ rises through zero with an ε₂ under 2, or under 5 if that zero is sharp. The strongest peak of energy loss can lie far higher. Over 8 eV ε₁ often grazes zero, so the plasmon can be many eV wide, and another zero could have counted. Its energy hasn't been tested against measurement."], "structure": {"cell": {"a": 7.841}, "sites": [["Rh", "4a", 0, 0, 0], ["Al", "4b", 0.5, 0.5, 0.5], ["Al", "24d", 0, 0.25, 0.25]], "relaxed_in": "r²SCAN", "starting_structure": "a calculated one from the Alexandria database"}, "values": {"unscreened_plasma_energy_of_free_electrons_eV": 6.7, "lowest_plasmon_eV": 16.94, "interband_onset_eV": null, "reflectance_percent": {"450 nm": 74, "550 nm": 70, "633 nm": 71, "650 nm": 72}, "permittivity_at_633_nm": {"ε1": -16, "ε2": 28}, "dip_in_reflectance": {"wavelength_nm": 580, "reflectance_percent": 68}, "interband_ε2": {"0.5 eV": 145, "0.75 eV": 98, "1 eV": 70, "1.25 eV": 52, "1.5 eV": 39, "2 eV": 28, "3 eV": 14, "5 eV": 7.5}, "plasmonic_quality_−ε1/ε2_at_633_nm": 0.55, "colour_CIELAB": {"L*": 87, "a*": 1, "b*": -2, "C*": 2}, "sunlight_absorbed_by_an_opaque_piece_percent": 25, "daylight_through_a_10_nm_film_percent": 12, "absorption_of_a_small_sphere_in_water_um2_per_um3": {"400 to 700 nm": 9.1, "700 to 1350 nm": 2.3}, "mean_interband_ε2_from_800_to_2500_nm": 76}, "ground_state": {"method": "r²SCAN", "program": "dft", "energy_above_hull_meV_per_atom": 104, "magnetic_order": "none"}, "notes_on_the_results": {"notes": ["With the transitions between bands, the lowest plasmon lies at 16.94 eV, where the mean ε₁ rises through zero and ε₂, with the free electrons' part, is 0.24.", "Up to 8 eV, the mean ε₂ of the transitions between bands has a local peak of 148 at 0.5 eV. It is already over 1 at 0.3 eV, the lowest energy that is looked at, so no onset is given. A clear window, in which it stays under 1 just above the plasmon, is looked for only where the plasmon lies under 5 eV.", "The absorption of a small sphere of it in water has no strong, clear peak between 0.5 and 5 eV, but rises to 53 μm² per μm³ by 5 eV. The sphere's plasmon needs ε₁ near −3.5 and a small ε₂."]}, "run_times": {"this_property": ["r²SCAN single point with independent-particle optics (8 atoms, 8×8×8 k-mesh, 64 bands, k·p interpolation between the k-points): 25 s on 4 vCPUs (Intel Xeon)."]}}